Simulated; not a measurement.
{"material": "amorphous SiO₂/largely crystalline HfO₂ with an oxide layer of 75% Ca and 25% Ti", "family": "dipole layers between amorphous silica and largely crystalline hafnia", "design": {"dopant": "Ti", "codopant": "Ca", "share": 75}, "added_cations_1e14_per_cm2": {"Ca": 5.44, "Ti": 1.81}, "method": "Learned potentials made this structure. NEP89 quenched the two films, and PET-MAD relaxed them, and then, with every mass set to 25 u, melted the middle of the stack at 5000 K, held it at 3200 K for 4.5 ps, cooled it to 1400 K in 9 ps and then to 100 K, and relaxed it. r²SCAN at 500 eV (PAW, Γ point, dipole correction) then relaxed it for up to 12 steps, towards 0.12 eV/Å. Atoms tagged 0 stayed where the potentials put them, and those tagged 2 moved as one body. The undoped stacks' and crystalline oxides' values were calculated beforehand in the DFT code, with the same PAW files. A threshold shift is the vacuum step of a blank, which is the same stack with a layer of HfO₂, less this stack's.", "check_against_measurements": "This method missed its check: for six elements, differences between mean shifts were 0.32 V off, where 0.25 was allowed and predicting no change gives 0.44. That supports a large change's direction, and not its size. The other quantities are unchecked. No measured shift was compared for Ca. Measured with Ti alone, in other stacks: about +0.25 V for 1 nm of its oxide (Maeng et al., Applied Physics Letters 96, 082905, 2010).", "limits": "There is no silicon channel, gate metal or fixed charge, and the layer was put at the interface by hand. The potentials have no explicit long-range electrostatics. PET-MAD's energies favour large dipoles more than r²SCAN's do, so it probably exaggerates differences between layers. The slab's free faces can set its gap. The melt's height is fixed by an assumed volume for each oxide, which the added thickness mostly repeats.", "note": "This is one small glass. Its step scatters from glass to glass by 0.6 to 1.2 V, depending on the layer, so only the mean of many is a prediction. A state's shares are as the DFT code divides it among the atoms, and another division would give other shares.", "zero_of_the_shifts": "The blank only adds HfO₂ to HfO₂, which should shift nothing, yet its vacuum step lies 0.26 ± 0.05 V from that of the stack with no layer, for an unknown cause. So the zero of these shifts is unsure by about that much, and those from the blank were mostly more negative than the measured ones.", "threshold_shift_of_all_cells_V": {"mean": -0.563, "standard_error": 0.072, "cells": 128, "mean_from_the_stack_with_no_layer": -0.298}, "r2SCAN": {"vacuum_step_hafnia_less_silica_eV": -1.424, "slab_gap_eV": 3.507, "highest_filled_state_shares": {"O": 0.95, "Si": 0.01, "Hf": 0.03, "Ca": 0.02, "Ti": 0.0}, "lowest_empty_state_shares": {"O": 0.22, "Si": 0.02, "Hf": 0.0, "Ca": 0.01, "Ti": 0.75}, "threshold_shift_V": -0.504, "largest_force_left_eV_per_angstrom": 0.087, "dopants": {"Ca": {"effective_coordination_number": 5.0, "oxygen_bond_angstrom": 2.374, "share_of_its_oxygens_on_Si": 0.38, "share_of_its_oxygens_on_Hf": 0.65}, "Ti": {"effective_coordination_number": 4.41, "oxygen_bond_angstrom": 1.88, "share_of_its_oxygens_on_Si": 0.8, "share_of_its_oxygens_on_Hf": 0.1}}, "Si_O_Si_bridges": 40, "oxygens_on_one_Si": 16, "O_O_bonds": 0}, "structure_from_the_learned_potentials": {"cell_angstrom": [10.5, 10.5, 29.0], "elements": "O O O O Si O O Si Si Si O O Si O O O O Si Si O O O O O Si Si O Si O O O O O Si Si Si O Si Si Si Si O O O O O O Si O O O O O O O O O O Si Si Si O O Si O O Si O O O Si O O O O O Hf O O Hf O O O O Hf O O O O O O O Hf O Hf O Hf O O Hf O O Hf Hf Hf Hf O Hf Hf O O Hf O O Hf O O O O O O Hf Hf O Hf O O O O O Hf Hf Hf O O Hf O Hf O O Hf O O O O Ca Ca O O O O O Ca Ca O Ca O Ti Ca O Ti O", "tags": "101101000001100010010001011001010111111110001101100101011110111010010001211112222122122111112211122211121112211212122121211121121212222212211222111111111111111111", "positions_angstrom": [[2.379, 6.583, 10.471], [8.428, 9.501, 7.623], [1.339, 2.592, 9.693], [2.569, 7.795, 14.582], [6.46, 1.243, 6.147], [3.91, 4.749, 17.078], [7.334, 5.438, 5.864], [0.918, 10.482, 6.661], [5.293, 10.36, 8.391], [8.407, 6.592, 6.322], [3.147, 2.494, 6.23], [0.783, 6.432, 13.074], [4.873, 8.216, 18.762], [2.041, 4.934, 6.2], [6.105, 4.55, 8.113], [6.341, 0.931, 7.739], [5.076, 10.417, 9.978], [0.314, 2.493, 8.474], [7.405, 8.448, 8.319], [1.961, 10.004, 10.311], [0.814, 1.424, 7.383], [8.409, 8.034, 5.492], [5.873, 8.886, 7.93], [8.861, 9.038, 12.239], [0.693, 5.272, 7.068], [5.06, 10.399, 11.572], [5.358, 1.343, 12.242], [3.574, 0.929, 6.275], [9.287, 2.164, 8.867], [5.192, 2.875, 10.151], [3.861, 0.274, 7.751], [0.85, 9.918, 12.719], [2.281, 0.068, 5.763], [0.691, 9.445, 9.454], [9.834, 9.747, 13.37], [2.23, 6.407, 13.828], [7.784, 0.568, 10.756], [0.894, 6.524, 9.859], [9.203, 1.232, 10.241], [3.33, 5.535, 11.245], [2.125, 10.398, 11.871], [7.872, 6.982, 7.814], [10.147, 10.115, 5.712], [5.003, 0.852, 5.477], [5.481, 5.243, 19.086], [0.254, 7.991, 9.956], [0.218, 3.897, 7.732], [5.733, 2.898, 11.718], [3.666, 9.813, 12.221], [9.927, 5.966, 6.297], [1.153, 6.205, 8.295], [6.24, 9.353, 12.046], [7.592, 0.254, 5.486], [2.278, 1.492, 12.195], [3.555, 4.084, 8.24], [10.031, 1.89, 11.445], [3.513, 6.307, 12.707], [7.246, 3.446, 11.778], [10.183, 5.417, 12.391], [6.264, 4.364, 6.482], [7.702, 9.487, 11.219], [9.95, 10.373, 9.787], [10.415, 5.563, 10.749], [4.898, 4.13, 9.154], [8.656, 5.578, 12.921], [6.743, 2.852, 6.032], [3.355, 4.049, 6.615], [2.574, 4.144, 11.513], [0.94, 9.397, 7.865], [4.732, 4.597, 5.926], [8.635, 9.6, 6.014], [7.568, 8.525, 9.932], [4.672, 9.517, 21.708], [0.882, 8.028, 19.674], [4.616, 7.218, 17.514], [3.235, 4.015, 19.848], [5.806, 5.618, 16.612], [7.441, 0.771, 23.468], [2.143, 9.515, 21.502], [0.901, 2.517, 23.09], [7.441, 7.773, 23.479], [8.624, 1.92, 16.73], [7.441, 4.266, 23.474], [4.998, 4.271, 23.516], [9.662, 0.736, 17.985], [4.998, 7.765, 23.519], [4.677, 2.519, 21.703], [5.396, 9.711, 18.368], [6.863, 4.037, 17.226], [10.229, 4.402, 16.229], [2.924, 10.363, 15.113], [2.509, 2.629, 17.699], [6.146, 2.518, 23.096], [9.92, 9.517, 21.711], [1.776, 4.076, 16.361], [0.722, 0.504, 19.355], [1.722, 2.324, 19.431], [4.999, 0.77, 23.519], [7.392, 6.026, 21.519], [6.145, 9.517, 23.1], [10.301, 2.725, 18.598], [0.379, 0.094, 16.607], [4.415, 10.207, 16.4], [0.896, 6.018, 23.092], [8.903, 3.756, 17.473], [2.079, 9.573, 19.384], [8.267, 9.727, 17.56], [3.558, 7.768, 21.988], [6.141, 6.018, 23.1], [8.977, 5.12, 19.101], [6.105, 7.833, 19.75], [8.805, 7.769, 22.001], [0.213, 3.919, 12.744], [7.391, 9.519, 21.515], [3.409, 5.698, 18.839], [4.675, 6.02, 21.7], [10.253, 4.271, 23.521], [5.818, 9.401, 15.293], [2.194, 7.771, 23.466], [1.499, 5.526, 18.204], [9.921, 6.021, 21.707], [10.436, 6.77, 18.63], [7.464, 9.437, 19.336], [8.506, 0.563, 19.8], [3.561, 4.269, 21.984], [3.221, 0.835, 19.828], [2.398, 5.23, 14.877], [2.148, 2.52, 21.502], [3.57, 7.852, 19.72], [2.194, 4.265, 23.459], [1.383, 9.112, 15.811], [3.563, 0.768, 21.985], [8.809, 4.27, 21.999], [10.254, 0.769, 23.519], [9.924, 2.521, 21.707], [0.9, 9.515, 23.092], [8.648, 7.77, 19.746], [8.811, 0.769, 21.996], [2.194, 0.766, 23.456], [2.756, 9.278, 17.499], [7.209, 6.12, 19.37], [2.145, 6.024, 21.506], [10.252, 7.766, 23.523], [7.396, 2.524, 21.513], [1.631, 2.656, 15.081], [3.519, 2.072, 14.169], [9.986, 2.544, 14.43], [7.334, 6.73, 17.41], [4.652, 5.324, 10.305], [5.15, 3.746, 12.987], [9.047, 0.516, 13.96], [10.173, 8.745, 14.592], [4.803, 2.863, 18.164], [8.484, 8.127, 15.98], [7.726, 3.335, 14.494], [4.87, 7.963, 13.807], [6.162, 5.912, 14.676], [7.11, 4.512, 13.406], [7.138, 1.144, 15.17], [0.059, 7.723, 16.963], [1.206, 2.871, 11.483], [5.034, 1.545, 16.223]]}, "structure_after_r2SCAN": {"cell_angstrom": [10.5, 10.5, 29.0], "elements": "O O O O Si O O Si Si Si O O Si O O O O Si Si O O O O O Si Si O Si O O O O O Si Si Si O Si Si Si Si O O O O O O Si O O O O O O O O O O Si Si Si O O Si O O Si O O O Si O O O O O Hf O O Hf O O O O Hf O O O O O O O Hf O Hf O Hf O O Hf O O Hf Hf Hf Hf O Hf Hf O O Hf O O Hf O O O O O O Hf Hf O Hf O O O O O Hf Hf Hf O O Hf O Hf O O Hf O O O O Ca Ca O O O O O Ca Ca O Ca O Ti Ca O Ti O", "tags": "101101000001100010010001011001010111111110001101100101011110111010010001211112222122122111112211122211121112211212122121211121121212222212211222111111111111111111", "positions_angstrom": [[2.472, 6.619, 10.416], [8.428, 9.501, 7.623], [1.383, 2.57, 9.654], [2.834, 7.72, 14.494], [6.46, 1.243, 6.147], [4.215, 4.626, 16.902], [7.334, 5.438, 5.864], [0.918, 10.482, 6.661], [5.293, 10.36, 8.391], [8.407, 6.592, 6.322], [3.147, 2.494, 6.23], [0.979, 6.402, 13.033], [5.238, 8.074, 18.568], [2.041, 4.934, 6.2], [6.105, 4.55, 8.113], [6.341, 0.931, 7.739], [5.155, 10.424, 9.976], [0.314, 2.493, 8.474], [7.405, 8.448, 8.319], [2.092, 9.995, 10.224], [0.814, 1.424, 7.383], [8.409, 8.034, 5.492], [5.873, 8.886, 7.93], [8.996, 8.947, 12.178], [0.693, 5.272, 7.068], [5.185, 10.374, 11.561], [5.488, 1.322, 12.22], [3.574, 0.929, 6.275], [9.287, 2.164, 8.867], [5.201, 2.869, 10.136], [3.861, 0.274, 7.751], [1.012, 9.874, 12.613], [2.281, 0.068, 5.763], [0.761, 9.453, 9.456], [10.02, 9.645, 13.273], [2.44, 6.346, 13.752], [7.882, 0.548, 10.791], [0.967, 6.544, 9.853], [9.273, 1.253, 10.262], [3.422, 5.554, 11.162], [2.28, 10.381, 11.78], [7.872, 6.982, 7.814], [10.147, 10.115, 5.712], [5.003, 0.852, 5.477], [5.794, 5.134, 18.894], [0.329, 8.007, 9.988], [0.218, 3.897, 7.732], [5.835, 2.88, 11.662], [3.79, 9.78, 12.166], [9.927, 5.966, 6.297], [1.153, 6.205, 8.295], [6.362, 9.333, 12.037], [7.592, 0.254, 5.486], [2.422, 1.473, 12.104], [3.555, 4.084, 8.24], [10.115, 1.931, 11.449], [3.686, 6.275, 12.615], [7.356, 3.406, 11.648], [10.363, 5.389, 12.379], [6.264, 4.364, 6.482], [7.821, 9.458, 11.206], [10.05, 10.405, 9.822], [10.542, 5.538, 10.739], [4.898, 4.13, 9.154], [8.839, 5.559, 12.886], [6.743, 2.852, 6.032], [3.355, 4.049, 6.615], [2.681, 4.154, 11.4], [0.94, 9.397, 7.865], [4.732, 4.597, 5.926], [8.635, 9.6, 6.014], [7.617, 8.512, 9.922], [5.067, 9.361, 21.492], [1.258, 7.851, 19.508], [4.972, 7.09, 17.313], [3.597, 3.869, 19.641], [6.108, 5.454, 16.464], [7.836, 0.615, 23.252], [2.538, 9.359, 21.286], [1.296, 2.361, 22.874], [7.835, 7.617, 23.263], [8.918, 1.816, 16.554], [7.835, 4.11, 23.258], [5.392, 4.115, 23.3], [9.982, 0.619, 17.77], [5.392, 7.609, 23.303], [5.071, 2.363, 21.487], [5.731, 9.577, 18.184], [7.166, 3.879, 17.109], [10.478, 4.336, 16.077], [3.205, 10.295, 14.962], [2.852, 2.493, 17.507], [6.54, 2.362, 22.88], [10.314, 9.361, 21.495], [2.025, 3.962, 16.23], [1.066, 0.348, 19.112], [2.078, 2.169, 19.226], [5.394, 0.614, 23.303], [7.787, 5.87, 21.302], [6.539, 9.361, 22.884], [10.664, 2.602, 18.384], [0.685, 0.071, 16.354], [4.685, 10.097, 16.242], [1.29, 5.862, 22.876], [9.21, 3.632, 17.336], [2.413, 9.426, 19.197], [8.611, 9.582, 17.361], [3.952, 7.612, 21.771], [6.535, 5.862, 22.884], [9.314, 4.95, 18.98], [6.473, 7.687, 19.546], [9.2, 7.613, 21.785], [0.398, 3.903, 12.739], [7.785, 9.363, 21.298], [3.722, 5.574, 18.656], [5.069, 5.864, 21.484], [10.648, 4.115, 23.305], [6.077, 9.292, 15.141], [2.589, 7.615, 23.25], [1.808, 5.378, 18.044], [10.316, 5.865, 21.49], [10.757, 6.643, 18.467], [7.816, 9.299, 19.13], [8.858, 0.424, 19.596], [3.955, 4.113, 21.768], [3.584, 0.677, 19.608], [2.621, 5.146, 14.767], [2.542, 2.364, 21.286], [3.938, 7.707, 19.517], [2.589, 4.109, 23.243], [1.649, 9.028, 15.658], [3.957, 0.612, 21.769], [9.203, 4.114, 21.783], [10.649, 0.613, 23.303], [10.318, 2.365, 21.491], [1.294, 9.359, 22.876], [9.01, 7.62, 19.534], [9.206, 0.613, 21.78], [2.589, 0.61, 23.24], [3.04, 9.138, 17.306], [7.542, 5.958, 19.188], [2.539, 5.868, 21.29], [10.646, 7.61, 23.307], [7.791, 2.368, 21.297], [1.849, 2.561, 14.947], [3.754, 1.974, 14.081], [10.205, 2.415, 14.328], [7.688, 6.54, 17.228], [4.746, 5.362, 10.245], [5.301, 3.723, 12.942], [9.239, 0.405, 13.869], [10.416, 8.629, 14.459], [5.132, 2.732, 18.02], [8.76, 7.951, 15.796], [7.927, 3.246, 14.35], [5.139, 7.829, 13.696], [6.412, 5.822, 14.536], [7.308, 4.442, 13.29], [7.376, 1.049, 15.037], [0.382, 7.636, 16.824], [1.332, 2.862, 11.44], [5.321, 1.428, 16.085]]}, "run_times": ["melt and quench of 2 cells with the learned potential PET-MAD, 64 runs (162 atoms): 3,599 to 6,695 s each on 4 vCPUs (AMD EPYC, Intel Xeon).", "r²SCAN relaxation, 128 runs (162 atoms): 122 to 796 s each on 16 vCPUs (AMD EPYC, Intel Xeon).", "HSE06 single point, 4 runs (162 atoms): 448 to 781 s each on 16 vCPUs (AMD EPYC, Intel Xeon)."]}